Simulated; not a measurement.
{"fragment": "CH2OH", "formula": "CH3O", "covered_by": "CH2CHCHCH2*, 2 in the cell, or 1.8 a nm²", "face": "Mo(110)", "about": "Part of a network of reactions for the thermal atomic layer deposition of Mo on itself. The slab was cut from the crystal at rev-vdW-DF2's lattice (a = 3.149 Å), and is 6.7 Å thick, with its lowest 50% of atoms held. In rev-vdW-DF2's tests of this slab with Cl, CO and an adatom, a finer k-mesh than the energies' moved an energy of adsorption by up to 0.03 eV (1.5%), a wider cell (where the site was the same) by 0.02 eV (0.8%), and more held layers by 0.02 eV (0.9%), where the percentages are of those energies' mean size. ", "method": "Plane-wave PAW DFT in our DFT code. rev-vdW-DF2 made the structures and vibrations, from starts that learned potentials proposed, and r²SCAN+rVV10, optB88-vdW and RPBE are single points on those structures. optB88-vdW is close kin to rev-vdW-DF2, so their agreement shows little. RPBE has no dispersion, so it binds large fragments too weakly, to the slab and to each other. A star marks what is adsorbed. Energies are electronic, with no zero-point energy unless they say so. PET-MAD ran with D3 dispersion. The slab is Mo64, with its lowest 32 atoms held, in a cell of 1.12 nm² by 22.5 Å, with a dipole correction. Its k-mesh is 2×2 shifted for structures and 3×3 for energies, which are extrapolated from a Gaussian smearing of 0.2 eV. Each energy had a search for lower electronic states. rev-vdW-DF2's also tested for a magnet, and the other methods have spin only where it found one. In a bond or a structure the slab's atoms are marked (s) and the layer's (l), and z is from the slab's highest atom under the layer alone. Atoms count as bonded within 1.22 times the sum of their covalent radii plus 0.1 Å, and hollows of different stacking aren't told apart. Wavenumbers are with the slab held still, so by the reduced mass the stretch of a bond to one of its atoms is too low, by up to about half where that atom is much the lighter. The layer is held still too, so the stretch of a heavy atom's bond to one of its light atoms can be several times too low. The layer's copies are spectators, and whatever the equation names is added to them. Every structure has that same count, which stay whole on the slab but are arranged anew, and its energy is taken against the layer alone, as its own search arranged it, which needn't be the lowest way. What is added can squeeze the spectators into the rest of a small cell, which can cost more than on a wide face at this coverage. Only a metal atom that is added, bare or in a complex, may bond to spectators, and not if one of its ligands is their like. Any other bond to one counts as another species, and so as another step. Whether such a layer would form, or last at a process's temperature, isn't tested here.", "the_layer_alone_in_rev-vdW-DF2": {"copies_by_their_bonds": {"C to 2 Mo (×4); H to 1 Mo": 1, "C to 1 Mo; C to 2 Mo (×2); C to 3 Mo; H to 1 Mo (×2)": 1}}, "known_errors": ["Against 9 binding energies of H, O and small molecules on Ru, Rh and Ir, derived from measurements, the mean absolute error was 0.33 eV (29% of the mean size) in rev-vdW-DF2, 0.49 (43%) in r²SCAN+rVV10, 0.33 (29%) in optB88-vdW and 0.29 (25%) in RPBE. In rev-vdW-DF2, all of them were too strong. RPBE's error is mostly that of NH₃ and two alkanes, which it binds too weakly or not at all. In rev-vdW-DF2, 7 differences between them of over 0.2 eV (0.61 on average) were 25% off, and 100% had the right sign. So rev-vdW-DF2 missed our pass mark (0.2 eV and 25%, with differences under 50% off and 85% right in sign). Trends between faces are barely tested. No measured case had a halogen, a precursor or a large ligand, or was on Mo or a compound.", "That check is of clean faces. Among spectators only two values were checked, water's binding among O on Ru and CO's barrier to burning among O on Rh (with 0.44 of a layer, against the measured 0.5), and the mean absolute error was 0.18 eV (20% of the mean size) in rev-vdW-DF2, 0.33 (37%) in r²SCAN+rVV10, 0.18 (21%) in optB88-vdW and 0.27 (30%) in RPBE. These are too few for a pass.", "A lower arrangement may exist. A fragment that is no step's reactant has seldom had such a start.", "Of 161 random states and tops on covered faces, a search twice as long from another seed found one lower by over 0.1 eV for 29 (18%), by 1.12 eV at most, and only a higher one for 25. It found one for 1 of the 2 that had none.", "In 14 random cases with no spin in the narrower cells, VASP's r²SCAN+rVV10 gave the saddles' heights over their two ends within 0.008 eV of this program's on average (1.0% of their mean size), and 0.04 eV at worst."], "search": "The learned potential PET-MAD relaxed 72 starts, and then 32 changes to the lowest. Some were set aside, as it bonded to a spectator (6 starts); a spectator broke up (4 starts). Another learned potential relaxed the lowest again. DFT relaxed 5 of the proposed structures.", "reaction": "CH4(g) + H2O(g) → CH2OH* + 1.5 H2(g)", "its_energy_eV": {"covered": {"rev-vdW-DF2": 0.54, "r²SCAN+rVV10": 0.53, "optB88-vdW": 0.53, "RPBE": 1.46, "range": "0.93 eV, 122% of their mean size (0.01 eV without RPBE)", "signs": "agree"}, "clean": {"rev-vdW-DF2": 0.48, "r²SCAN+rVV10": 0.46, "optB88-vdW": 0.48, "RPBE": 1.33}}, "rise_from_the_clean_face_eV": {"rev-vdW-DF2": 0.06, "r²SCAN+rVV10": 0.07, "optB88-vdW": 0.05, "RPBE": 0.13, "range": "0.08 eV, of values near zero (0.02 eV without RPBE)", "signs": "agree"}, "in_rev-vdW-DF2": {"bonded": "C to 2 Mo; H to 1 Mo; O to 1 Mo", "bonded_on_the_clean_face": "C to 2 Mo; O to 1 Mo", "bonds_to_the_slab_Å": {"C1–Mo(s)": [2.25, 2.41], "H3–Mo(s)": [2.17], "O4–Mo(s)": [2.31]}, "own_bonds_Å": {"C1–H2": 1.11, "C1–H3": 1.13, "C1–O4": 1.5, "O4–H5": 0.98}, "bader_charge_e": -0.56, "bader_charges_e": {"C1": -0.07, "H2": 0.03, "H3": -0.01, "O4": -1.04, "H5": 0.53}, "work_function_eV": {"the_layer_alone": 3.87, "with_it": 3.67}, "wavenumbers_cm-1": "124 160 273 300 383 429 509 748 1034 1177 1227 1329 2638 2888 3450", "to_the_nearest_spectators_Å": ["O4–H(l) 2.71", "H2–H(l) 2.82"], "structure_Å": "C1 0.00 0.00 1.73; H2 0.55 -0.62 2.46; H3 -1.08 -0.15 2.01; O4 0.24 1.44 2.08; H5 1.20 1.49 2.30; Mo(s) -1.53 -0.36 -0.10; Mo(s) 1.18 -0.52 -0.11; Mo(s) 0.28 2.12 -0.12; H(l) 1.11 3.97 2.51; H(l) -0.97 -2.99 2.59"}, "run_times": ["a search for a fragment's layers with the learned potential PET-MAD (114 atoms): 840 s on 16 vCPUs (AMD EPYC).", "anneals by molecular dynamics, and relaxations with a learned potential, and not DFT (84 atoms): 120 s on one shared H100.", "relaxations with a learned potential, and not DFT, 2 runs (84 to 89 atoms): 2 to 3 s each on one shared H100.", "rev-vdW-DF2 relaxation of a slab in our DFT code, 9 runs (84 to 89 atoms): 75 to 194 s each on 16 vCPUs (AMD EPYC, Intel Xeon).", "rev-vdW-DF2 single point on a slab in our DFT code, with a search for lower electronic states, 4 runs (84 to 89 atoms): 33 to 394 s each on 16 vCPUs (AMD EPYC, Intel Xeon).", "a search for a fragment's poses with the learned potential PET-MAD (69 atoms): 102 s on 16 vCPUs (AMD EPYC).", "a search for a fragment's poses among spectators with the learned potential PET-MAD (89 atoms): 254 s on 16 vCPUs (AMD EPYC).", "r²SCAN+rVV10 single point on a slab in our DFT code, with a search for lower electronic states, 2 runs (84 to 89 atoms): 202 to 206 s each on 16 vCPUs (AMD EPYC, Intel Xeon).", "optB88-vdW single point on a slab in our DFT code, with a search for lower electronic states, 2 runs (84 to 89 atoms): 70 to 151 s each on 16 vCPUs (AMD EPYC, Intel Xeon).", "RPBE single point on a slab in our DFT code, with a search for lower electronic states, 2 runs (84 to 89 atoms): 57 s each on 16 vCPUs (AMD EPYC, Intel Xeon).", "rev-vdW-DF2 force constants of an adsorbate by finite differences in our DFT code (89 atoms): 1,001 s on 16 vCPUs (Intel Xeon)."]}